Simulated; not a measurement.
{"material": "amorphous Al₅₆B₃₃Si₁₁ oxide", "family": "silicate glasses and oxynitrides", "design": {"base": "Al", "second": "Si", "second_percent": 11, "third": "B", "third_percent": 33, "fourth": null, "fourth_percent": 0, "nitrogen": 0}, "nominal_atomic_percent": {"Al": 21.92, "B": 12.92, "O": 60.86, "Si": 4.31}, "method": "One cell of this glass, which learned potentials quenched from the melt and DFT then relaxed. One cell's values scatter about the glass's. Springs kept the hot anions from pairing. So fast a quench leaves more disorder than a real glass has, and the composition may really crystallise or unmix. VASP then calculated the cells in r²SCAN+rVV10 at one k-point, without spin. A cell counts as relaxed if no force is over 0.15 eV/Å. A learned potential proposes how the ions follow a strain or a field, and directions in which it slides are pinned. That can leave one cell's modulus a fifth too high. The moduli are Voigt's averages, an upper bound. Neighbours are counted within 1.32 times the cation's usual distance to its three nearest anions, and their means are over the cations. The mean bond length averages each kind of bond's median. The formation energy is from the elements' crystals and molecules, whose runs had their own cutoff and k-meshes, with no correction. The electrons' responses are plain r²SCAN's. The spectrum is of independent electrons on a finer mesh, with the empty bands raised by HSE06's shift. Tauc's line is fitted where α is 30,000 to 200,000 per cm, and no gap is given where it ends well below the cells' lowest transitions. The index is at 633 nm, from ε∞ in a finite field, with that spectrum's dispersion.", "check_against_measurements": {"summary": "Against measurements on dense films and bulk glasses of oxides and oxynitrides, this method's mean error, and its root-mean-square error in a change, were: density 1% low and 5% (45 cases); Young's modulus 18% low and 21% (29 cases); index 1% high and 3% (34 cases); dielectric constant κ 3% low and 37% (76 cases); Tauc gap 13% low and 23% (31 cases, and 1 with no value). Over amorphous materials of all sorts, they were 1% high and 2% for 50 bond lengths, and 1% high and 13% for 53 coordination numbers. No formation energy or thermal conductivity was compared.", "properties": {"density": {"bar": "met", "least_change_taken_as_resolved": "12%"}, "Young's modulus": {"bar": "missed, with an error in a change of 21% (23% among films), against a bar of 11% and 64% for predicting no change", "least_change_taken_as_resolved": "26%"}, "refractive index": {"bar": "missed, with an error in a change of 4.1% among films, against a bar of 3.5% and 19% for predicting no change", "least_change_taken_as_resolved": "7%"}, "dielectric constant κ": {"bar": "missed, with an error in a change of 37% (45% among films), against a bar of 15% and 90% for predicting no change", "least_change_taken_as_resolved": "57%"}, "Tauc gap": {"bar": "missed, with an error in a change of 23%, against a bar of 9% and 39% for predicting no change", "least_change_taken_as_resolved": "26%"}, "mean bond length": {"bar": "missed, with an error in a change of 2.7% among films, against a bar of 2% and 22% for predicting no change", "least_change_taken_as_resolved": "4%"}, "mean coordination number": {"bar": "missed, with an error in a change of 13% (15% among films), against a bar of 10% and 69% for predicting no change", "least_change_taken_as_resolved": "17%"}}}, "atoms_in_the_cell": {"Al": 21, "B": 13, "O": 59, "Si": 4}, "density_g_per_cm3": 2.573, "youngs_modulus_gpa": 107.995, "mean_coordination": 3.974, "mean_bond_length_angstrom": 1.683, "formation_energy_ev_per_atom": -2.947, "bulk_modulus_gpa": 80.247, "shear_modulus_gpa": 42.328, "failures": [], "structure_from_the_learned_potential": {"cubic_cell_side_angstrom": 10.456, "positions_angstrom": {"Al": [[9.716, 6.642, 9.107], [8.846, 1.552, 3.736], [7.091, 7.435, 9.271], [7.17, 4.215, 4.681], [9.209, 8.835, 3.646], [9.926, 1.666, 0.835], [4.367, 2.893, 0.784], [2.592, 10.456, 7.972], [1.29, 7.666, 1.301], [3.504, 10.104, 0.733], [2.387, 1.459, 2.703], [3.134, 6.908, 5.116], [2.021, 5.036, 9.724], [6.933, 4.9, 7.883], [10.447, 3.582, 8.621], [0.725, 10.014, 2.413], [10.183, 0.168, 6.236], [3.163, 5.671, 2.255], [2.505, 9.577, 5.249], [0.11, 7.673, 6.144], [5.875, 5.251, 2.405]], "B": [[8.783, 9.761, 9.924], [5.205, 9.281, 9.146], [4.736, 3.802, 6.127], [8.059, 3.573, 1.994], [0.807, 8.422, 8.995], [7.328, 7.06, 4.389], [5.093, 9.892, 6.725], [7.956, 1.116, 7.771], [2.601, 2.785, 8.976], [8.325, 6.255, 6.383], [6.786, 0.8, 5.55], [6.835, 2.547, 9.506], [7.83, 5.577, 0.675]], "O": [[0.856, 1.307, 1.851], [1.746, 7.89, 5.539], [4.018, 9.891, 9.491], [9.8, 9.087, 5.363], [0.424, 7.725, 10.146], [7.352, 0.972, 4.36], [8.754, 2.356, 2.063], [4.511, 9.281, 1.899], [7.18, 1.486, 6.69], [3.077, 3.457, 10.125], [8.371, 6.55, 10.324], [8.357, 8.811, 9.214], [2.787, 5.415, 4.115], [9.317, 0.049, 0.334], [6.529, 5.716, 0.886], [7.512, 7.255, 5.729], [8.596, 4.553, 1.204], [1.895, 9.431, 1.123], [1.959, 5.824, 0.917], [2.917, 1.563, 8.612], [6.93, 3.736, 2.757], [7.61, 4.942, 6.274], [5.888, 6.286, 8.489], [3.604, 1.352, 1.401], [5.724, 9.482, 7.854], [1.757, 3.633, 8.331], [9.519, 0.018, 3.094], [2.625, 2.889, 3.552], [3.381, 3.649, 5.995], [1.452, 0.018, 6.487], [7.749, 7.954, 3.471], [2.064, 10.426, 3.699], [8.772, 3.411, 4.506], [0.238, 5.228, 9.25], [4.341, 4.314, 1.895], [8.269, 6.413, 7.948], [7.446, 1.375, 9.037], [3.708, 9.829, 6.667], [5.108, 4.331, 7.401], [5.876, 8.48, 9.964], [9.136, 0.46, 7.6], [9.658, 6.239, 5.911], [5.61, 3.543, 5.166], [9.649, 3.314, 7.128], [6.804, 5.833, 3.93], [3.911, 8.403, 4.429], [7.34, 3.734, 9.052], [10.21, 2.547, 9.918], [5.844, 2.483, 10.435], [4.12, 6.518, 6.444], [10.097, 1.574, 5.139], [0.884, 3.947, 5.204], [5.719, 10.39, 5.642], [4.738, 6.639, 2.629], [3.227, 5.966, 8.865], [0.076, 8.295, 2.533], [1.547, 9.485, 8.94], [0.174, 7.785, 7.92], [2.557, 7.442, 2.563]], "Si": [[9.98, 3.181, 5.595], [2.414, 3.907, 4.732], [4.046, 8.111, 2.82], [4.43, 5.858, 7.853]]}}, "structure_relaxed_by_dft": {"cubic_cell_side_angstrom": 10.441, "positions_angstrom": {"Al": [[9.704, 6.646, 9.094], [8.839, 1.544, 3.717], [7.088, 7.424, 9.259], [7.149, 4.195, 4.674], [9.19, 8.815, 3.629], [9.927, 1.665, 0.829], [4.357, 2.885, 0.793], [2.601, 0.001, 7.96], [1.289, 7.643, 1.304], [3.5, 10.089, 0.729], [2.393, 1.448, 2.707], [3.136, 6.899, 5.109], [2.011, 5.02, 9.723], [6.921, 4.887, 7.878], [10.429, 3.586, 8.603], [0.726, 9.992, 2.405], [10.167, 0.165, 6.223], [3.157, 5.663, 2.257], [2.506, 9.561, 5.243], [0.109, 7.664, 6.129], [5.864, 5.238, 2.403]], "B": [[8.768, 9.761, 9.893], [5.201, 9.263, 9.131], [4.725, 3.78, 6.129], [8.06, 3.567, 1.998], [0.809, 8.425, 8.983], [7.295, 7.053, 4.392], [5.09, 9.864, 6.705], [7.931, 1.113, 7.755], [2.615, 2.785, 8.942], [8.295, 6.253, 6.381], [6.765, 0.807, 5.53], [6.826, 2.546, 9.509], [7.828, 5.573, 0.678]], "O": [[0.866, 1.301, 1.848], [1.744, 7.875, 5.525], [4.007, 9.873, 9.47], [9.778, 9.074, 5.347], [0.428, 7.72, 10.133], [7.337, 0.998, 4.345], [8.759, 2.352, 2.057], [4.518, 9.275, 1.888], [7.141, 1.487, 6.685], [3.079, 3.45, 10.108], [8.369, 6.552, 10.316], [8.34, 8.803, 9.192], [2.788, 5.407, 4.116], [9.324, 0.058, 0.312], [6.522, 5.701, 0.881], [7.462, 7.252, 5.738], [8.602, 4.554, 1.215], [1.895, 9.409, 1.122], [1.944, 5.806, 0.928], [2.957, 1.578, 8.547], [6.923, 3.726, 2.749], [7.582, 4.932, 6.266], [5.882, 6.278, 8.478], [3.596, 1.347, 1.396], [5.725, 9.464, 7.838], [1.754, 3.638, 8.314], [9.508, 0.011, 3.08], [2.609, 2.882, 3.551], [3.367, 3.637, 5.998], [1.449, 0.013, 6.477], [7.718, 7.949, 3.474], [2.062, 10.401, 3.695], [8.757, 3.416, 4.491], [0.235, 5.227, 9.236], [4.335, 4.306, 1.901], [8.256, 6.405, 7.94], [7.435, 1.374, 9.029], [3.705, 9.804, 6.655], [5.1, 4.316, 7.404], [5.866, 8.458, 9.953], [9.104, 0.444, 7.574], [9.626, 6.242, 5.887], [5.596, 3.518, 5.162], [9.622, 3.304, 7.121], [6.786, 5.817, 3.928], [3.917, 8.394, 4.429], [7.34, 3.734, 9.056], [10.222, 2.552, 9.904], [5.838, 2.483, 10.44], [4.103, 6.496, 6.443], [10.077, 1.571, 5.127], [0.875, 3.955, 5.202], [5.714, 10.36, 5.617], [4.741, 6.629, 2.63], [3.222, 5.957, 8.875], [0.073, 8.266, 2.529], [1.53, 9.504, 8.93], [0.176, 7.781, 7.903], [2.565, 7.434, 2.563]], "Si": [[9.958, 3.18, 5.585], [2.405, 3.903, 4.731], [4.059, 8.105, 2.818], [4.421, 5.845, 7.856]]}}, "run_times": ["melt and quench on the learned potential PET-MAD-S 1.6 (with VASP's single points, to correct its pressure), 6 runs (97 to 102 atoms): 5,302 to 7,039 s each on 4 vCPUs (AMD EPYC, Intel Xeon).", "r²SCAN+rVV10 relaxation in VASP, 6 runs (97 to 102 atoms): 170 to 451 s each on 16 vCPUs (AMD EPYC, Intel Xeon).", "r²SCAN response to a field in VASP, 4 runs (97 to 102 atoms): 790 to 997 s each on 16 vCPUs (AMD EPYC).", "r²SCAN+rVV10 force constants in VASP, 4 runs (97 to 102 atoms): 349 to 2,492 s each on 16 vCPUs (AMD EPYC, Intel Xeon).", "r²SCAN+rVV10 elastic constants in VASP, 4 runs (97 to 102 atoms): 614 to 1,109 s each on 16 vCPUs (AMD EPYC).", "HSE06 levels in VASP, 4 runs (97 to 102 atoms): 122 to 166 s each on 16 vCPUs (AMD EPYC).", "r²SCAN optical spectrum in VASP, 4 runs (97 to 102 atoms): 330 to 763 s each on 16 vCPUs (AMD EPYC).", "r²SCAN+rVV10 elastic constants in VASP, with no result, 2 runs: 773 to 1,270 s each on 16 vCPUs (AMD EPYC, Intel Xeon)."]}